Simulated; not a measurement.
{"guest": "Cu", "face": "PtSi(011)", "about": "Cu in place of Pt, from the face inwards. That bears on whether it gathers at the face of a growing film of PtSi, or is buried in it. The face was cut from the crystal with a = 5.66, b = 3.63, c = 5.97 Å, with Si outermost.", "method": "Plane-wave PAW DFT in VASP 6.6.1, with its usual datasets at 450 eV. rev-vdW-DF2 made the structures, from the proposals of the learned potential PET-MAD. RPBE, BEEF-vdW and r²SCAN+rVV10 are single points on those, with all lengths scaled to each one's own lattice. The face is an ideal one, in a small cell with no other defect, and energies are electronic unless they say otherwise. The slab is Pt32Si32, 11.3 Å thick with its lowest 20 atoms held, in a cell of 0.79 nm² by 24.9 Å. Its k-mesh is 3×3 for structures and 4×4 shifted for energies, which are extrapolated from a Gaussian smearing of 0.2 eV, and have a dipole correction. The slab's runs have no spin, and each state was tested for a magnet from one start in rev-vdW-DF2. As the clean slab relaxed, an atom moved by 0.34 Å from the ideal cut. Against rev-vdW-DF2's, lengths are +0.7% in RPBE, +0.5% in BEEF-vdW, -0.5% in r²SCAN+rVV10. The guest is counted from solid Cu, and the atom that it replaces from solid Pt, which needn't be in equilibrium with this compound.", "search": "One Pt atom was replaced in each of 2 of its planes. At each site, PET-MAD relaxed 32 starts up to 1.5 Å off the site, and DFT the lowest one or two that stayed within 2.4 Å of it and left the other atoms on theirs. Any structure in which whole planes of the film had slid was set aside, even if lower, since these values are for the unfaulted film. The guest may be lower between the atoms, on top of the face, or where a neighbour has filled the site, none of which is sought here, and nor is any barrier.", "known_errors": ["Our check against measurements, mostly quoted ones, had only lone atoms in pure metals, with no halogen and only two on a lattice site. It added the interstitials' zero-point energies. For the deepest H's energy against the enthalpy of solution in the bulk, in 14 cases (H), rev-vdW-DF2 was off by a mean 0.11 eV (24% of their mean size), and by 21% in the changes between them, which met our mark. The first figure is 42% in RPBE, 52% in BEEF-vdW and 23% in r²SCAN+rVV10. For the face's state against the deepest, beside the enthalpy of segregation, in 15 cases (C, S, Si and H), rev-vdW-DF2 was off by a mean 0.29 eV (23% of their mean size), and by 56% in the changes between them, which missed our mark. The first figure is 25% in RPBE, 25% in BEEF-vdW and 30% in r²SCAN+rVV10. Those on a lattice site were off by 0.70 eV (50%) and 0.75 eV (79%), against measurements that we had marked beforehand as weak.", "In random samples, the differences between a case's states and tops moved by a mean 0.01 eV (1% of their mean size) and at most 0.10 eV, in 174 cases, with two more k-points each way in rev-vdW-DF2. Lone atoms' formation energies then moved by a mean 0.01 eV (1% of their mean size) and at most 0.14 eV, in 171 cases. The Bader charges' grid wasn't tested.", "Our DFT code, a second code with its own datasets, differed on the energies between states and tops by a mean 0.02 eV (1% of their mean size) and at most 0.14 eV, in 122 cases, and in r²SCAN+rVV10 by a mean 0.02 eV (1% of their mean size) and at most 0.15 eV, in 122 cases. It didn't repeat the formation energies.", "On lattice sites, a larger slab moved those differences in rev-vdW-DF2 by a mean 0.11 eV (13% of their mean size) and at most 0.53 eV, in 18 cases, and the formation energies by a mean 0.09 eV (5% of their mean size) and at most 0.59 eV, in 20 cases.", "Between the atoms, a larger slab moved those differences in rev-vdW-DF2 by a mean 0.08 eV (4% of their mean size) and at most 0.37 eV, in 9 cases, and the formation energies by a mean 0.05 eV (4% of their mean size) and at most 0.20 eV, in 9 cases.", "With three times the starts, on the same potential, 1 of 119 states and 1 of 15 tops were new or over 0.05 eV lower."], "sites": [{"site_under_the_outermost_atoms_Å": 1.0, "the_guest_lies": "in the site", "formation_energy_eV": {"rev-vdW-DF2": 1.42, "RPBE": 1.5, "BEEF-vdW": 1.43, "r²SCAN+rVV10": 1.6, "range": "0.18 eV, 12% of their mean size", "signs": "agree"}, "energy_over_that_at_4.0_Å_eV": {"rev-vdW-DF2": 0.02, "RPBE": 0.06, "BEEF-vdW": 0.02, "r²SCAN+rVV10": 0.04, "range": "0.04 eV, of values near zero", "signs": "too near zero to tell"}, "in_rev-vdW-DF2": {"move_off_the_site_Å": 0.13, "height_over_the_clean_face's_outermost_atoms_Å": -0.9, "nearest_neighbours_Å": {"Si": [2.41, 2.46, 2.47, 2.47, 2.48], "Pt": [2.73, 2.86, 2.92]}, "bader_charge_e": 0.0, "largest_move_of_a_film_atom_Å": 0.12, "it_and_its_neighbours_Å": "Cu 0.00 0.00 -0.90; Si -0.30 -1.16 -2.99; Si 2.21 -0.57 -1.82; Si 0.97 -2.11 -0.05; Si 0.06 2.27 -1.89; Si -2.25 -0.57 -0.03; Pt -2.16 1.66 -1.15; Pt -1.21 -2.57 -1.19; Pt 2.30 1.77 -1.21"}}, {"site_under_the_outermost_atoms_Å": 4.0, "the_guest_lies": "in the site", "formation_energy_eV": {"rev-vdW-DF2": 1.4, "RPBE": 1.44, "BEEF-vdW": 1.4, "r²SCAN+rVV10": 1.56, "range": "0.16 eV, 11% of their mean size", "signs": "agree"}, "in_rev-vdW-DF2": {"move_off_the_site_Å": 0.12, "height_over_the_clean_face's_outermost_atoms_Å": -3.91, "nearest_neighbours_Å": {"Si": [2.43, 2.45, 2.46, 2.46, 2.57, 2.73], "Pt": [2.76, 2.82, 2.87, 2.94]}, "bader_charge_e": 0.02, "largest_move_of_a_film_atom_Å": 0.11, "it_and_its_neighbours_Å": "Cu 0.00 0.00 -3.91; Si 0.05 2.29 -3.10; Si 0.93 0.63 -6.09; Si 0.97 -1.96 -5.03; Si 2.30 -0.41 -3.12; Si -2.24 -0.45 -5.07; Si -0.90 -1.57 -1.87; Pt -1.24 -2.45 -4.16; Pt -2.17 1.78 -4.12; Pt -0.80 0.78 -1.26; Pt 2.25 1.86 -4.21"}}], "run_times": ["rev-vdW-DF2 single points on a crystal at several volumes in VASP, 3 runs (1 to 8 atoms): 353 to 790 s each on 16 vCPUs (AMD EPYC, Intel Xeon).", "RPBE single points on a crystal at several volumes in VASP, 3 runs (1 to 8 atoms): 21 to 208 s each on 16 vCPUs (AMD EPYC).", "BEEF-vdW single points on a crystal at several volumes in VASP, 3 runs (1 to 8 atoms): 333 to 862 s each on 16 vCPUs (AMD EPYC).", "r²SCAN+rVV10 single points on a crystal at several volumes in VASP, 3 runs (1 to 8 atoms): 81 to 845 s each on 16 vCPUs (AMD EPYC).", "a search with the learned potential PET-MAD, 3 runs (64 atoms): 50 to 93 s each on 16 vCPUs (AMD EPYC).", "rev-vdW-DF2 relaxation of a slab in VASP, with the learned potential PET-MAD choosing the steps, 4 runs (64 atoms): 599 to 879 s each on 16 vCPUs (AMD EPYC, Intel Xeon).", "rev-vdW-DF2 single point on a slab in VASP, with Bader's charges by critic2, 3 runs (64 atoms): 338 to 630 s each on 16 vCPUs (AMD EPYC).", "RPBE, BEEF-vdW and r²SCAN+rVV10 single points on a slab in VASP, 3 runs (64 atoms): 1,931 to 3,401 s each on 16 vCPUs (AMD EPYC, Intel Xeon).", "rev-vdW-DF2 test for spin in VASP, 3 runs (64 atoms): 1,245 to 9,470 s each on 16 vCPUs (AMD EPYC, Intel Xeon)."]}